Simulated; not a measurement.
{"formula": "C10H6Ag2N10O6", "space_group": "C2/c", "property": "band gap", "method": {"name": "HSE06, without phonons or spin–orbit coupling, but for the values that name the coupling", "program": "dft", "known_error": "In our tests on 80 compounds of Cu or Ag, HSE06 missed the measured gap by 0.35 eV on average, and was usually too narrow."}, "notes": ["Coordinates of k are in the reciprocal axes of the conventional cell."], "structure": {"cell": {"a": 11.023, "b": 9.008, "c": 15.38, "beta": 103.96}, "sites": [["Ag", "8f", 0.2267, 0.1465, 0.3695], ["C", "8f", 0.0005, 0.2782, 0.0725], ["C", "8f", 0.0014, 0.1287, 0.0347], ["C", "8f", 0.0032, 0.4442, 0.8653], ["C", "8f", 0.1019, 0.3734, 0.0789], ["C", "8f", 0.1033, 0.4602, 0.3705], ["O", "8f", 0.1235, 0.1412, 0.6492], ["O", "8f", 0.1452, 0.0687, 0.2199], ["O", "8f", 0.14, 0.1379, 0.7931], ["N", "8f", 0.0944, 0.0383, 0.4631], ["N", "8f", 0.0964, 0.0935, 0.9983], ["N", "8f", 0.0991, 0.4883, 0.6093], ["N", "8f", 0.1018, 0.3219, 0.4015], ["N", "8f", 0.1355, 0.072, 0.7215], ["H", "8f", 0.0047, 0.3309, 0.8416], ["H", "8f", 0.1853, 0.3379, 0.0594], ["H", "8f", 0.187, 0.4964, 0.3512]], "relaxed_in": "r²SCAN+rVV10", "starting_structure": "a measured one from the Crystallography Open Database"}, "values": {"band_gap_eV": 1.95, "gap_type": "indirect", "valence_top_at": "Γ", "conduction_bottom_at": "zone-boundary point k = (0.5, 0.5, 0)", "least_direct_gap_eV": 1.98, "least_direct_gap_at": "zone-boundary point k = (0.5, 0.5, 0)", "band_gap_with_spin_orbit_eV": 1.94}, "ground_state": {"method": "r²SCAN+rVV10", "program": "dft", "energy_above_hull_meV_per_atom": 545, "band_gap_eV": 0.83, "magnetic_order": "none"}, "notes_on_the_results": {"notes": ["The gap with spin–orbit coupling is HSE06's, less the 0.01 eV that the coupling takes from the gap in r²SCAN on this structure."]}, "run_times": {"this_property": ["HSE06 single point with band energies (68 atoms, 16 k-points, bands at 3 k-points): 48 s on 32 vCPUs (AMD EPYC).", "r²SCAN single point, 2 runs (68 atoms): 11 s (16 k-points) and 18 s (64 k-points) on 16 vCPUs (AMD EPYC).", "r²SCAN single point with band energies, 2 runs (68 atoms, 36 k-points): 15 s (bands at 21 k-points) and 42 s (bands at 75 k-points) on 16 vCPUs (AMD EPYC).", "r²SCAN+SOC single point with band energies (68 atoms, 24 k-points, with a search for the band edges over many further k-points): 52 s on 16 vCPUs (AMD EPYC).", "Together these used 62 vCPU-minutes.", "Of these, the runs added for a study of the band edges with spin–orbit coupling (methods run: r²SCAN, r²SCAN+SOC) used 37 vCPU-minutes.", "A calculation may also rest on runs that weren't added for it."]}}